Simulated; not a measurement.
{"formula": "Cu4CdZnSn2S8", "space_group": "P-42m", "property": "point defect", "of": {"defect": "Fe on Sn's site", "site": ["Sn", "1d", 0.5, 0.5, 0]}, "method": {"name": "DD-RSH-CAM supercell at one k-point, with the atoms held where r²SCAN left them after a search in PBEsol, and corrected for its size", "program": "VASP 6.6.1, with our DFT code for the band gap and the permittivities, and pydefect 0.10.1 for the correction", "known_error": "Only four levels of V to Ni in semiconductors were checked, which were 0.5 eV from measured ones on average and up to 1.2."}, "notes": ["Those differ slightly, which adds to the error of any difference between the runs, and can by itself fail a check.", "Only the nearest neighbours are listed, so longer bonds may be left out.", "The remaining notes are on the crystal's structure and ground state.", "r²SCAN puts Cu's and Ag's filled d levels too high, so such a compound's gap is typically 0.6 to 1.1 eV too narrow, and can close."], "caution": "Some of these results are doubtful; see the notes after them.", "values": {"host_band_gap_eV": 1.53, "stable_charges": null, "transition_levels": [{"charges": "+2/-1", "above_valence_band_eV": null, "below_conduction_band_eV": null}]}, "structure": {"cell": {"a": 5.488, "c": 10.894}, "sites": [["Cu", "4m", 0, 0.5, 0.256], ["Cd", "1a", 0, 0, 0], ["Zn", "1b", 0.5, 0.5, 0.5], ["Sn", "1c", 0, 0, 0.5], ["Sn", "1d", 0.5, 0.5, 0], ["S", "4n", 0.2569, 0.2569, 0.142], ["S", "4n", 0.2558, 0.2558, 0.6303]], "relaxed_in": "r²SCAN", "starting_structure": "a calculated one from the Materials Project"}, "ground_state": {"method": "r²SCAN", "program": "our DFT code", "energy_above_hull_meV_per_atom": 10, "magnetic_order": "none"}, "notes_on_the_results": {"notes": ["Charges from +2 to −4 were calculated, in a supercell of 64 atoms whose images lie 11.0 Å apart. There, at one mean-value k-point, away from Γ, VASP relaxed 34 defect structures with PBEsol, and then, with r²SCAN, the best at each charge that the defect held. A relaxation stops, often at its first step in the second functional, once it is predicted to gain under 4 meV more in the first or 8 meV in the second, and that gain is counted. One that runs out of steps may have up to 50 meV left. The size correction (after Kumagai and Oba) uses a static permittivity of 11.0 to 11.5 by axis, from our DFT code's perturbation theory with r²SCAN. That functional gives this crystal a direct gap of only 0.31 eV, so the permittivity is a rough one, from a coarse k-mesh that avoids the points of high symmetry. Of two sites it is on the one that is lowest at a charge of −2, by 0.02 eV in PBEsol. Its other charges were started only there, and on another site its levels may differ.", "VASP then ran DD-RSH-CAM on five of the defect's structures and on the perfect cell, with the atoms held. Those are the states that were stable in r²SCAN or might become so, with any other spin that lay lowest in PBEsol but that neither of the two could hold, and the hybrid hasn't tested any other charge. The valence-band top is the perfect cell's highest level, moved by r²SCAN's step from its k-point to the true top, and the gap of 1.5 eV is DD-RSH-CAM's by our DFT code. These values leave out spin–orbit coupling, which narrows the ground state's gap by 0.02 eV. DD-RSH-CAM's share of exact exchange falls from 100% at short range to 10% at long range, which is the inverse of the crystal's electronic permittivity, and is half way between at 0.4 Å. In our tests DD-RSH-CAM gives Cu₂O its measured gap, but makes those of CuCl, CuBr and CuI 0.5 to 0.8 eV too wide.", "As the Fermi level rises through the gap, the defect's charge seems to go from +2 to −1. (+2/−1) isn't settled: at a charge of +1, a further electron may well be held like the one before it, but this method can't show by how much. The charge of −1 may not be stable at all, since the state at a charge of +1 may lie lower.", "Counting from the valence-band top, the study from r²SCAN's energies, in HSE06's gap of 1.1 eV, has (0/−1) at 0.12 eV. That puts (0/−1) 1.02 eV below HSE06's conduction-band bottom.", "At a charge of −1, with five unpaired electrons and 89% of the atoms' spin on one Fe, it has 4 S at 2.31 Å, where Sn had 4 S at 2.44 Å. At a charge of +2, with four unpaired electrons and 56% of the atoms' spin on one Fe, it has 4 S at 2.23 Å, where Sn had 4 S at 2.44 Å.", "In DD-RSH-CAM some of the charge is in a band at a charge of +1, so that state is left out.", "At a charge of +2, DD-RSH-CAM leaves a force of 1.5 eV/Å, net of any in the perfect cell, on an atom, so that state might gain up to some tenths of an eV by relaxing.", "Where Fe has a partly filled d or f shell, its levels are less sure, since its structures and spins come from semilocal functionals, and a hybrid too can misplace such a shell. At a charge of +2 the host's own atoms have taken moments in the hybrid, which the runs without spin lack. That can make it far too stable, so these levels and energies can't be trusted.", "These further numbers aren't settled. A state at a charge of +1 isn't counted, since some of the charge is in a band. If it is counted, then by DD-RSH-CAM's own states, at +2, +1, 0, −1 and −2, (+2/−1) lies 0.49 eV above the valence-band top, and the metastable (+2/+1) lies 0.45 eV below the conduction-band bottom. The energy of so spread a hole depends on the cell. At its one k-point, the perfect crystal's highest filled level lies 0.11 eV below the valence-band top, and the hole gains up to 0.17 eV by exchange with itself."]}, "run_times": {"this_property": ["Our DFT code, r²SCAN DFPT permittivity and Born charges with their ground state (16 atoms, 128 k-points, further k-points of its own for the field's response): 90 s on 16 vCPUs (AMD EPYC).", "Our DFT code, RPA@r²SCAN dielectric matrix at one q-point with its ground state (16 atoms, 2 k-points, 1,369 empty bands, 150 eV screening cutoff): 45 s on 16 vCPUs (Intel Xeon).", "Our DFT code, DD-RSH-CAM single point (16 atoms, 75 k-points): 3.6 min on 16 vCPUs (Intel Xeon).", "Our DFT code, DD-RSH-CAM's screened stand-in single point with band energies (16 atoms, 75 k-points, bands at 4 k-points): 5.0 min on 16 vCPUs (Intel Xeon).", "Our DFT code, r²SCAN single point (16 atoms, 36 k-points): 11 s on 4 vCPUs (Intel Xeon).", "Our DFT code, HSE06 single point with band energies (16 atoms, 75 k-points, bands at 4 k-points): 4.2 min on 16 vCPUs (Intel Xeon).", "Our DFT code, r²SCAN single point with band energies (16 atoms, 64 k-points, bands at 4 k-points): 12 s on 4 vCPUs (Intel Xeon).", "Our DFT code, r²SCAN DFPT permittivity and Born charges with their ground state (16 atoms, 32 k-points): 3.0 min on 16 vCPUs (Intel Xeon).", "Our DFT code, r²SCAN DFPT Γ-point phonons with their ground state (16 atoms, 32 k-points): 17 min on 16 vCPUs (Intel Xeon).", "pydefect, finite-size charge corrections, 42 runs: 1 to 4 s each on 4 vCPUs, summing to 99 s.", "Its runs, timed or not, include those on the perfect crystal, and the semilocal search for the defect's structures."]}}